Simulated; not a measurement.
{"formula": "NiCo3O8", "space_group": "C2/m", "property": "effective masses", "method": {"name": "r²SCAN+U without spin–orbit coupling or phonons, as the bare bands' conductivity masses, averaged over each edge's carriers at 300 K", "program": "The DFT code and BoltzTraP2 26.3.1"}, "notes": ["A carrier's mass is the harmonic mean over directions.", "The distance to the next band is the least at one k-point, among the states within 0.1 eV of the edge.", "The moments are held in their order, which a real crystal may have lost at 300 K. Another order, even of nearly the same energy, can halve or double a heavy mass.", "These masses can depend strongly on the U, and with the same U two codes differed by a quarter in one of our tests. Real carriers in such a crystal may hop as small polarons, which are left out.", "The remaining notes are on the crystal's structure and ground state.", "In our tests on oxides, the gap in r²SCAN with a U missed measured ones by 0.5 eV on average, and was about as often too wide as too narrow.", "r²SCAN+U can choose the wrong magnetic order, or give one to a crystal that really has none.", "With a U, an order of the d orbitals can distort a crystal far more than it really does."], "caution": "Some of these results are doubtful; see the notes after them.", "structure": {"cell": {"a": 9.715, "b": 5.495, "c": 5.506, "beta": 123.87}, "sites": [["Ni", "2a", 0, 0, 0], ["Co", "2c", 0, 0, 0.5], ["Co", "4e", 0.25, 0.25, 0], ["O", "4i", 0.2307, 0, 0.2088], ["O", "4i", 0.2339, 0, 0.7593], ["O", "8j", 0.0155, 0.2269, 0.7641]], "relaxed_in": "r²SCAN+U (U = 2.4 eV on Ni and 2.3 eV on Co)", "starting_structure": "a calculated one from the Materials Project"}, "values": {"electron_mass_mₑ": 1.6, "electron_masses_by_direction_mₑ": {"at 15° from [10−1]": 0.91, "at 21° from [101]": 2.3, "along b": 2.9}, "electron_density_of_states_mass_mₑ": 1.6, "effective_density_of_conduction_states_at_300_K_per_cm3": 5.1e+19, "distance_to_the_next_conduction_band_of_its_spin_eV": 0.07, "hole_mass_mₑ": 6.3, "hole_masses_by_direction_mₑ": {"at 6° from the normal to the bc plane": 3.9, "along b": 8.5, "at 6° from c": 10}, "hole_density_of_states_mass_mₑ": 17, "effective_density_of_valence_states_at_300_K_per_cm3": 1.7e+21, "distance_to_the_next_valence_band_of_its_spin_eV": 0.0}, "ground_state": {"method": "r²SCAN+U", "program": "dft", "energy_above_hull_meV_per_atom": 213, "magnetic_order": "antiferromagnetic"}, "notes_on_the_results": {"notes": ["The gap of these bands, 1.42 eV, is well under HSE06's, 2.51, but HSE06 can overstate the gaps of such compounds, so either may be the nearer.", "The magnetic cell is twice as large as the crystal's primitive cell. That folds the bands, so the next band can be the same one, brought from another wavevector.", "The remaining notes are on the crystal's structure and ground state.", "The crystal's relaxation began in space group R-3m with 12 atoms in the primitive cell, and didn't keep that symmetry.", "Another structure of this formula, one from the Materials Project in space group R-3m, lies 37 meV per atom below the crystal."], "on_the_method": {"known_error": "We have no test on magnets or on bands as narrow as its holes', whose masses depend strongly on the functional and the U, and whose real carriers often hop as small polarons."}}, "run_times": {"this_property": ["r²SCAN+U single point with band energies, 6 runs (24 atoms, 200 k-points, spin-polarised): from 45 s (bands at 1 k-point) to 4.9 min (bands at 320 k-points) on 16 vCPUs, summing to 11 min.", "BoltzTraP2, band interpolation and Boltzmann transport (24 atoms, 24 bands, 591 irreducible k-points): 11 s on 4 vCPUs (AMD EPYC).", "Together these used 2.9 vCPU-hours."]}}